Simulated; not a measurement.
{"formula": "Tl4Y3US8", "space_group": "R-3m", "property": "magnetic ground state among collinear orders", "method": {"name": "r²SCAN+rVV10", "program": "dft", "known_error": "On compounds of Ce, Yb and the actinides in our tests, it told rightly whether a magnet has a net moment or is an antiferromagnet in 29 of 41, and gave moments to 30 of 43 that have no magnetic order. Its competing phases and elements may have used any of our builds. Put on one zero, their energies agreed within 0.13 meV per atom in nine of ten, but about one magnetic run in fifty ended in another state."}, "notes": ["The moments are spins alone, and a site's is that within a sphere whose radius is about 0.4 of its atom's shortest bond.", "A partly filled 5f shell has several states in r²SCAN, and a calculation can end in one that is up to 0.1 eV per atom above the lowest, with another gap and another ranking of the magnetic orders.", "The moments on uranium are the spins alone, without the orbital moment, which opposes the spin and is usually as large or larger. The real moments on uranium, and their order, may be quite different, or they may vanish.", "r²SCAN puts the filled 5f levels of uranium too high and the empty ones too low, so the real gap may be much wider than r²SCAN's. The ground state leaves out spin–orbit coupling, which may narrow or close its gap."], "caution": "Some of these results are doubtful; see the notes after them.", "structure": {"cell": {"a": 8.048, "c": 22.371}, "sites": [["Tl", "3a", 0, 0, 0], ["Tl", "9e", 0.5, 0, 0], ["Y", "9d", 0.5, 0, 0.5], ["U", "3b", 0, 0, 0.5], ["S", "6c", 0, 0, 0.233], ["S", "18h", 0.1691, 0.8309, 0.5671]], "relaxed_in": "r²SCAN+rVV10", "starting_structure": "a calculated one from the Alexandria database"}, "values": {"magnetic_order": "antiferromagnetic", "kind_of_order_is_decided_in_this_method": false, "net_moment_μB_per_formula_unit": 0.0, "site_moments_μB": {"U": [2.48, -2.48]}, "list_of_orders_from_another_structure_or_filling": [{"order": "the ground state's order (spins opposed in 2/3 of the U–U pairs at 8.03 Å and 1/3 at 8.79 Å)", "energy_meV_per_magnetic_atom": -203}, {"order": "spins opposed in 2/3 of the U–U pairs at 8.03 Å and 2/3 at 8.79 Å", "energy_meV_per_magnetic_atom": -203}, {"order": "spins opposed in none of the U–U pairs at 8.03 Å and all at 8.79 Å", "energy_meV_per_magnetic_atom": -1.8}, {"order": "parallel spins", "energy_meV_per_magnetic_atom": 0}]}, "ground_state": {"method": "r²SCAN+rVV10", "program": "dft", "energy_above_hull_meV_per_atom": 19}, "notes_on_the_results": {"notes": ["By their coarse meshes of k-points, the list's energies can be several meV off.", "The magnetic order is undecided, since the lowest states are too close to rank with confidence. One of them has a net moment of 3.0 μB per formula unit, and the values are for another. Spins are opposed in 2/3 of the U–U pairs at 8.05 Å and in 1/3 at 8.79 Å. The spins form alternating (101) layers, 6.7 Å apart. With its spins parallel, the net moment is 3.00 μB per formula unit, which counts the spin outside the spheres too.", "This is the lowest state found from seven collinear starts. The list's distances and energies, per U, are from rougher runs with fewer k-points, on the structure to which parallel spins first relaxed. With the two compared states relaxed and with the full k-points, this state lies 0.1 meV per U below parallel spins. The gap depends on the order: in r²SCAN+rVV10 and on the same k-points, another state, with a net moment of 3.0 μB per formula unit, has a gap that is 0.13 eV narrower. The list leaves out the state without moments, which lies at +1488. In the list, the states at −1.8 and 0 are metals.", "Parallel spins gain 210 meV per U on leaving the crystal's symmetry, under which the electrons share a degenerate level's orbitals equally. That comes from filling some of those orbitals rather than others, together with the distortion, and mostly from the filling if the atoms hardly move. The comparison of the orders allows for it.", "Spin–orbit coupling, which the search of orders leaves out, splits an f shell's levels by itself, so the real crystal may gain nothing by distorting.", "The list is from before parallel spins gained 210 meV per U, so its differences hold much of that gain, and aren't couplings of the spins.", "Its bands and formation energy have no values with spin–orbit coupling, since the further runs for that didn't find the crystal's gap again, even without the coupling.", "The sizes of their spin moments in μB with the coupling, and in brackets without it, are: U 2.31 (2.49)."]}}